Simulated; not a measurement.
{"formula": "Ta5Fe4Ru", "space_group": "P4/mmm", "property": "orbital make-up of the electronic states", "method": {"name": "r²SCAN, with Löwdin's projections of the states", "program": "our DFT code", "known_error": "In our tests on 61 crystals, our DFT code and VASP agreed within 0.05 eV on a centre and 1 point on a share nine times in ten, but another choice of orbitals often changes a share by 10 to 60% of itself, and typically moves a centre by 0.1 eV, or by 0.3 for an early metal's d and 0.7 for a metal's p."}, "notes": ["Our DFT code projects the states on free atoms' orbitals, made orthogonal by Löwdin's method, and our own script averages over energy, so counts and shares are approximate.", "A shell's centre is the mean energy of the middle 80% of its filled states, over all its element's atoms, and its marks are the means around their 10% and 90% points. Its count includes its share of the bonds, so a formally empty shell has one too.", "Energies are from the Fermi level, and states are counted down to −12 eV, or −17 for Ta 5d. A shell may have gaps between its marks, so its centre is a mean and needn't be a level. Weight in a distant band can pull a mark far out, and the centre too.", "Densities of states are of both spins, and are converged to about 5%, except beside narrow peaks and in dips. Those at the Fermi level are averaged over about 0.1 eV, so beside a steep edge they take in its tail.", "The rest of the states lies in shells that aren't named, such as most elements' outer s, or in no orbital, as between the atoms. Most metals' empty p shells aren't projected on, so their neighbours' counts and shares take in part of that weight.", "These states are calculated without spin–orbit coupling, which would split Ta 5d.", "The remaining notes are on the crystal's structure and ground state.", "r²SCAN puts the magnetic metals Cr, Fe and Co too low in energy beside many of their compounds, so one that has been made can seem unstable, most of all where that element is among its competing phases.", "r²SCAN can give a metal moments that are too large, or that the real one lacks, and can choose the wrong order."], "values": {"filled_shells": {"Ta 5d": {"electrons_per_atom": 4.0, "centre_eV": -2.93, "lower_mark_eV": -5.0, "upper_mark_eV": -0.8}, "Fe 3d": {"electrons_per_atom": 6.8, "centre_eV": -2.24, "lower_mark_eV": -4.0, "upper_mark_eV": -0.8}, "Ru 4d": {"electrons_per_atom": 7.3, "centre_eV": -3.55, "lower_mark_eV": -5.3, "upper_mark_eV": -1.7}}, "states_at_the_fermi_level_per_eV_per_atom": 0.57, "mean_states_per_eV_per_atom_in_ranges_from_the_fermi_level": {"−1.5 to 0 eV": 0.87, "−0.3 to 0 eV": 0.57, "0 to 0.3 eV": 0.65, "0 to 1.5 eV": 0.83}, "shares_at_the_fermi_level_percent": {"Ta 5d": 51, "Fe 3d": 31, "Ru 4d": 5, "the rest": 13}, "states_at_the_fermi_level_per_eV_per_atom_of_its_element": {"Ta 5d": 0.59, "Fe 3d": 0.44, "Ru 4d": 0.28}}, "structure": {"cell": {"a": 3.079, "c": 15.477}, "sites": [["Ta", "1a", 0, 0, 0], ["Ta", "2g", 0, 0, 0.1967], ["Ta", "2g", 0, 0, 0.3934], ["Fe", "2h", 0.5, 0.5, 0.0983], ["Fe", "2h", 0.5, 0.5, 0.2983], ["Ru", "1d", 0.5, 0.5, 0.5]], "relaxed_in": "r²SCAN", "starting_structure": "a calculated one from the Alexandria database"}, "ground_state": {"method": "r²SCAN", "program": "our DFT code", "energy_above_hull_meV_per_atom": 41, "magnetic_order": "ferromagnetic"}, "notes_on_the_results": {"notes": ["Within 1.5 eV of the Fermi level the density of states, per eV and atom and averaged over about 0.1 eV, is highest (1.14) at −1.05 eV. Within 1.5 eV of the Fermi level it is lowest (0.57) at the Fermi level."]}, "run_times": {"this_property": ["Our DFT code, r²SCAN single point with density of states (10 atoms, 432 k-points, 2,205-point k-mesh for the density of states, spin-polarised): 51 s on 16 vCPUs (AMD EPYC)."]}}